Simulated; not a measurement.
{"material": "amorphous SiO₂/largely crystalline HfO₂ with an oxide layer of 75% Ta and 25% Mo", "family": "dipole layers between amorphous silica and largely crystalline hafnia", "design": {"dopant": "Mo", "codopant": "Ta", "share": 75}, "added_cations_1e14_per_cm2": {"Mo": 1.81, "Ta": 5.44}, "method": "Learned potentials made this structure. NEP89 quenched the two films, and PET-MAD relaxed them, and then, with every mass set to 25 u, melted the middle of the stack at 5000 K, held it at 3200 K for 4.5 ps, cooled it to 1400 K in 9 ps and then to 100 K, and relaxed it. r²SCAN at 500 eV (PAW, Γ point, dipole correction) then relaxed it for up to 12 steps, towards 0.12 eV/Å. Atoms tagged 0 stayed where the potentials put them, and those tagged 2 moved as one body. The undoped stacks' and crystalline oxides' values were calculated beforehand in the DFT code, with the same PAW files. A threshold shift is the vacuum step of a blank, which is the same stack with a layer of HfO₂, less this stack's.", "check_against_measurements": "This method missed its check: for six elements, differences between mean shifts were 0.32 V off, where 0.25 was allowed and predicting no change gives 0.44. That supports a large change's direction, and not its size. The other quantities are unchecked. No measured shift was compared for Mo.", "limits": "There is no silicon channel, gate metal or fixed charge, and the layer was put at the interface by hand. The potentials have no explicit long-range electrostatics. PET-MAD's energies favour large dipoles more than r²SCAN's do, so it probably exaggerates differences between layers. The slab's free faces can set its gap. The melt's height is fixed by an assumed volume for each oxide, which the added thickness mostly repeats.", "note": "This is one small glass. Its step scatters from glass to glass by 0.6 to 1.2 V, depending on the layer, so only the mean of many is a prediction. A state's shares are as the DFT code divides it among the atoms, and another division would give other shares.", "zero_of_the_shifts": "The blank only adds HfO₂ to HfO₂, which should shift nothing, yet its vacuum step lies 0.26 ± 0.05 V from that of the stack with no layer, for an unknown cause. So the zero of these shifts is unsure by about that much, and those from the blank were mostly more negative than the measured ones.", "threshold_shift_of_all_cells_V": {"mean": -0.332, "standard_error": 0.071, "cells": 123, "mean_from_the_stack_with_no_layer": -0.061}, "r2SCAN": {"vacuum_step_hafnia_less_silica_eV": -1.754, "slab_gap_eV": 3.066, "highest_filled_state_shares": {"O": 0.95, "Si": 0.02, "Hf": 0.01, "Ta": 0.01, "Mo": 0.0}, "lowest_empty_state_shares": {"O": 0.37, "Si": 0.01, "Hf": 0.03, "Ta": 0.01, "Mo": 0.58}, "threshold_shift_V": 0.459, "largest_force_left_eV_per_angstrom": 0.106, "dopants": {"Mo": {"effective_coordination_number": 3.83, "oxygen_bond_angstrom": 1.797, "share_of_its_oxygens_on_Si": 0.12, "share_of_its_oxygens_on_Hf": 0.5}, "Ta": {"effective_coordination_number": 5.55, "oxygen_bond_angstrom": 1.965, "share_of_its_oxygens_on_Si": 0.2, "share_of_its_oxygens_on_Hf": 0.73}}, "Si_O_Si_bridges": 43, "oxygens_on_one_Si": 10, "O_O_bonds": 0}, "structure_from_the_learned_potentials": {"cell_angstrom": [10.5, 10.5, 30.0], "elements": "O O Si O O O O Si O O O Si O O O Si O Si Si O O O O O O O Si O Si Si O O O Si O O Si O Si O Si O O O O Si O O Si O Si O O O O Si O O Si O O Si Si O O Si Si O Si Si O O O O Hf O O O O O O O O O Hf Hf O Hf Hf O O Hf O Hf O O O Hf O Hf Hf O O O O O O Hf Hf O O O Hf Hf O O Hf O Hf O O Hf O O O Hf O O O O Hf Hf O Hf O O O Hf O O O O Hf Hf O O Ta Ta Ta O O Ta O Mo Ta O O O O O O O O O O O Mo O O O O Ta O", "tags": "10001001100001100100101100100110101011111001100111110011100001001111001122121112221222121112211211212121222122111212121122221221111222112111212111111111111111111111111111111", "positions_angstrom": [[6.337, 9.051, 9.893], [10.329, 9.98, 5.451], [3.38, 1.358, 6.154], [6.757, 5.049, 8.348], [0.616, 9.623, 10.056], [6.169, 8.656, 5.651], [4.841, 9.188, 7.834], [3.511, 9.072, 11.756], [4.101, 5.243, 12.634], [3.032, 5.545, 5.226], [8.821, 7.913, 5.527], [7.364, 7.682, 6.195], [7.902, 3.769, 6.379], [8.148, 7.359, 10.405], [3.382, 1.987, 10.423], [0.332, 0.782, 6.27], [10.494, 8.426, 7.56], [4.285, 2.058, 9.112], [10.331, 9.633, 8.649], [9.469, 2.91, 8.376], [9.229, 3.815, 10.862], [4.723, 3.605, 8.976], [5.207, 5.794, 10.298], [5.446, 0.924, 9.276], [10.488, 4.592, 6.671], [1.016, 7.548, 5.261], [10.286, 3.507, 9.674], [3.54, 8.05, 5.889], [9.413, 3.357, 6.815], [4.978, 6.281, 11.826], [8.026, 1.524, 11.78], [0.295, 0.471, 7.873], [0.866, 2.54, 10.35], [10.304, 8.426, 5.929], [4.221, 7.666, 11.86], [1.853, 0.997, 5.834], [0.871, 9.948, 11.627], [6.456, 6.538, 12.424], [4.995, 10.199, 14.164], [5.001, 2.923, 13.371], [2.098, 2.21, 11.348], [9.912, 2.078, 5.947], [6.963, 6.157, 5.891], [6.688, 3.559, 10.596], [0.702, 4.756, 9.131], [3.625, 4.202, 5.992], [1.872, 6.428, 7.392], [1.936, 8.814, 12.072], [7.692, 8.442, 9.268], [3.772, 9.609, 10.239], [5.881, 4.522, 9.59], [1.645, 0.811, 11.98], [3.558, 1.579, 7.761], [3.666, 2.724, 5.303], [8.568, 1.604, 14.342], [5.068, 9.838, 9.296], [4.133, 10.129, 12.811], [4.324, 0.111, 5.687], [2.386, 6.914, 5.908], [5.187, 4.408, 6.36], [7.48, 7.823, 7.794], [7.78, 7.359, 11.999], [4.714, 9.126, 6.232], [2.556, 3.998, 7.216], [10.008, 10.058, 12.508], [7.911, 3.168, 11.564], [3.691, 3.883, 13.405], [2.446, 3.24, 12.542], [6.7, 4.818, 6.737], [1.29, 4.928, 7.628], [8.889, 6.427, 12.772], [8.768, 9.637, 9.094], [6.437, 5.699, 24.709], [1.187, 8.453, 22.949], [4.406, 4.642, 16.588], [1.179, 5.725, 22.758], [7.937, 3.924, 15.432], [6.43, 1.874, 20.908], [3.36, 4.255, 14.927], [4.691, 8.455, 22.937], [4.689, 0.48, 22.752], [6.437, 0.449, 24.705], [9.29, 0.911, 16.785], [2.934, 5.7, 24.703], [9.94, 9.573, 23.246], [8.185, 1.736, 24.342], [1.461, 7.395, 19.437], [8.186, 6.985, 24.339], [1.276, 0.727, 20.626], [2.949, 1.808, 20.732], [1.119, 2.221, 15.611], [4.687, 1.738, 24.336], [4.686, 3.203, 22.947], [4.648, 0.833, 20.652], [6.466, 4.483, 21.082], [9.937, 8.137, 24.774], [8.121, 9.865, 19.092], [6.511, 3.254, 19.371], [6.435, 8.14, 24.761], [4.797, 5.718, 20.542], [4.687, 6.99, 24.331], [6.495, 9.804, 21.125], [6.435, 2.89, 24.77], [6.608, 0.118, 16.92], [1.183, 3.2, 22.946], [9.934, 5.696, 24.709], [8.193, 8.45, 22.949], [8.166, 0.709, 20.636], [9.932, 4.32, 23.239], [9.933, 2.888, 24.767], [6.543, 6.936, 20.937], [8.24, 4.632, 19.232], [10.037, 8.545, 19.456], [2.933, 4.321, 23.239], [0.8, 1.953, 19.024], [2.94, 8.139, 24.76], [2.976, 8.769, 19.043], [9.94, 0.447, 24.718], [9.703, 2.723, 15.601], [9.901, 1.904, 20.929], [2.934, 2.889, 24.766], [2.94, 9.572, 23.235], [8.192, 0.474, 22.761], [4.688, 5.725, 22.754], [2.894, 1.17, 17.545], [1.185, 1.736, 24.338], [2.941, 0.448, 24.703], [3.695, 6.606, 17.07], [5.135, 1.883, 18.731], [2.972, 5.012, 21.042], [6.512, 2.577, 14.55], [6.437, 4.321, 23.241], [8.183, 3.196, 22.946], [1.184, 6.987, 24.338], [9.801, 4.534, 21.147], [9.905, 9.813, 21.058], [8.184, 5.724, 22.757], [1.131, 5.792, 20.615], [2.787, 3.953, 17.573], [2.962, 9.746, 20.974], [1.182, 0.478, 22.757], [10.117, 3.334, 17.428], [6.443, 9.572, 23.236], [6.459, 8.47, 19.545], [4.843, 9.989, 19.117], [8.247, 7.345, 19.292], [8.287, 0.111, 13.094], [9.841, 3.282, 19.484], [1.648, 2.573, 17.385], [10.254, 4.476, 14.468], [8.609, 6.508, 15.437], [8.24, 5.973, 20.644], [7.631, 8.903, 12.486], [8.386, 9.931, 16.768], [5.077, 7.594, 16.302], [5.212, 8.7, 14.726], [5.711, 5.958, 15.655], [3.832, 9.22, 17.149], [4.414, 0.634, 15.35], [0.744, 4.567, 19.185], [6.389, 0.515, 13.811], [6.387, 8.064, 17.539], [5.585, 2.943, 16.27], [8.404, 9.611, 15.025], [4.432, 7.511, 19.742], [7.645, 3.841, 13.028], [8.705, 5.3, 14.284], [8.217, 2.147, 19.064], [9.918, 7.004, 20.928], [9.568, 8.723, 17.389], [1.173, 9.85, 19.09], [4.696, 0.552, 17.278], [5.228, 4.758, 18.784]]}, "structure_after_r2SCAN": {"cell_angstrom": [10.5, 10.5, 30.0], "elements": "O O Si O O O O Si O O O Si O O O Si O Si Si O O O O O O O Si O Si Si O O O Si O O Si O Si O Si O O O O Si O O Si O Si O O O O Si O O Si O O Si Si O O Si Si O Si Si O O O O Hf O O O O O O O O O Hf Hf O Hf Hf O O Hf O Hf O O O Hf O Hf Hf O O O O O O Hf Hf O O O Hf Hf O O Hf O Hf O O Hf O O O Hf O O O O Hf Hf O Hf O O O Hf O O O O Hf Hf O O Ta Ta Ta O O Ta O Mo Ta O O O O O O O O O O O Mo O O O O Ta O", "tags": "10001001100001100100101100100110101011111001100111110011100001001111001122121112221222121112211211212121222122111212121122221221111222112111212111111111111111111111111111111", "positions_angstrom": [[6.367, 9.033, 9.893], [10.329, 9.98, 5.451], [3.38, 1.358, 6.154], [6.757, 5.049, 8.348], [0.706, 9.571, 9.994], [6.169, 8.656, 5.651], [4.841, 9.188, 7.834], [3.567, 8.995, 11.734], [4.183, 5.083, 12.475], [3.032, 5.545, 5.226], [8.821, 7.913, 5.527], [7.364, 7.682, 6.195], [7.902, 3.769, 6.379], [8.178, 7.283, 10.375], [3.379, 1.969, 10.406], [0.332, 0.782, 6.27], [10.494, 8.426, 7.56], [4.292, 2.052, 9.107], [10.331, 9.633, 8.649], [9.469, 2.91, 8.376], [9.221, 3.83, 10.827], [4.723, 3.605, 8.976], [5.227, 5.837, 10.222], [5.446, 0.909, 9.282], [10.488, 4.592, 6.671], [1.016, 7.548, 5.261], [10.303, 3.497, 9.673], [3.54, 8.05, 5.889], [9.413, 3.357, 6.815], [5.031, 6.219, 11.78], [8.092, 1.472, 11.676], [0.295, 0.471, 7.873], [0.862, 2.548, 10.415], [10.304, 8.426, 5.929], [4.273, 7.598, 11.946], [1.853, 0.997, 5.834], [0.95, 9.868, 11.562], [6.518, 6.415, 12.371], [5.121, 10.167, 14.032], [5.135, 2.825, 13.369], [2.118, 2.166, 11.364], [9.912, 2.078, 5.947], [6.963, 6.157, 5.891], [6.677, 3.562, 10.608], [0.723, 4.737, 9.132], [3.625, 4.202, 5.992], [1.872, 6.428, 7.392], [1.997, 8.738, 12.037], [7.716, 8.403, 9.278], [3.809, 9.521, 10.221], [5.885, 4.519, 9.581], [1.673, 0.745, 11.952], [3.558, 1.579, 7.761], [3.666, 2.724, 5.303], [8.788, 1.461, 14.212], [5.099, 9.817, 9.292], [4.18, 10.104, 12.742], [4.324, 0.111, 5.687], [2.386, 6.914, 5.908], [5.187, 4.408, 6.36], [7.48, 7.823, 7.794], [7.842, 7.25, 11.979], [4.714, 9.126, 6.232], [2.556, 3.998, 7.216], [10.069, 9.916, 12.398], [7.935, 3.115, 11.512], [3.825, 3.786, 13.368], [2.533, 3.116, 12.603], [6.7, 4.818, 6.737], [1.29, 4.928, 7.628], [8.954, 6.352, 12.779], [8.79, 9.612, 9.146], [6.776, 5.353, 24.495], [1.526, 8.107, 22.735], [4.698, 4.574, 16.508], [1.517, 5.379, 22.543], [8.207, 3.754, 15.398], [6.73, 1.569, 20.736], [3.589, 4.274, 14.874], [5.03, 8.109, 22.723], [5.028, 0.134, 22.538], [6.776, 0.103, 24.491], [9.533, 0.731, 16.587], [3.273, 5.354, 24.489], [10.278, 9.227, 23.032], [8.524, 1.39, 24.128], [1.79, 6.975, 19.172], [8.525, 6.639, 24.125], [1.599, 0.339, 20.382], [3.209, 1.494, 20.538], [1.435, 2.228, 15.59], [5.026, 1.392, 24.122], [5.024, 2.857, 22.732], [4.915, 0.525, 20.462], [6.789, 4.188, 20.892], [10.276, 7.792, 24.56], [8.269, 9.662, 18.848], [6.8, 2.976, 19.19], [6.774, 7.794, 24.547], [5.15, 5.467, 20.377], [5.025, 6.644, 24.116], [6.804, 9.482, 20.929], [6.773, 2.544, 24.556], [6.831, 0.126, 16.728], [1.522, 2.854, 22.732], [10.273, 5.35, 24.495], [8.532, 8.104, 22.735], [8.428, 0.394, 20.442], [10.271, 3.974, 23.025], [10.272, 2.542, 24.553], [6.901, 6.656, 20.754], [8.568, 4.344, 19.063], [10.444, 8.174, 19.191], [3.272, 3.975, 23.025], [0.966, 1.508, 18.782], [3.279, 7.793, 24.546], [3.343, 8.358, 18.707], [10.279, 0.101, 24.504], [9.981, 2.544, 15.473], [10.184, 1.552, 20.788], [3.273, 2.543, 24.552], [3.279, 9.226, 23.021], [8.531, 0.128, 22.547], [5.027, 5.379, 22.54], [3.162, 1.147, 17.457], [1.524, 1.39, 24.124], [3.28, 0.102, 24.489], [4.046, 6.629, 17.104], [5.382, 1.665, 18.638], [3.33, 4.711, 20.838], [6.706, 2.471, 14.468], [6.776, 3.975, 23.026], [8.522, 2.85, 22.732], [1.522, 6.641, 24.124], [10.162, 4.202, 20.926], [10.236, 9.444, 20.775], [8.523, 5.378, 22.543], [1.489, 5.389, 20.381], [3.117, 3.92, 17.48], [3.284, 9.42, 20.764], [1.521, 0.132, 22.543], [10.315, 3.152, 17.323], [6.782, 9.226, 23.021], [6.783, 8.208, 19.338], [5.114, 9.725, 18.888], [8.571, 7.092, 19.092], [8.378, 0.016, 12.97], [10.108, 2.895, 19.358], [1.895, 2.575, 17.378], [10.449, 4.249, 14.232], [9.032, 6.283, 15.46], [8.574, 5.686, 20.438], [7.668, 8.802, 12.429], [8.574, 9.782, 16.634], [5.371, 7.557, 16.105], [5.416, 8.66, 14.542], [5.927, 5.908, 15.458], [4.069, 9.111, 16.882], [4.576, 0.602, 15.226], [1.234, 3.976, 19.059], [6.514, 0.46, 13.672], [6.75, 8.002, 17.263], [5.838, 2.91, 16.203], [8.511, 9.468, 14.889], [4.808, 7.266, 19.61], [7.725, 3.732, 13.011], [8.925, 5.139, 14.245], [8.487, 1.847, 18.904], [10.284, 6.639, 20.675], [9.811, 8.59, 17.22], [1.577, 9.449, 18.832], [4.893, 0.422, 17.137], [5.597, 4.567, 18.615]]}, "run_times": ["melt and quench of 2 cells with the learned potential PET-MAD, 64 runs (173 atoms): 2,261 to 5,002 s each on 4 vCPUs (AMD EPYC, Intel Xeon).", "r²SCAN relaxation, 128 runs (173 atoms): 143 to 1,154 s each on 16 vCPUs (AMD EPYC, Intel Xeon).", "HSE06 single point, 4 runs (173 atoms): 465 to 1,065 s each on 16 vCPUs (AMD EPYC, Intel Xeon)."]}